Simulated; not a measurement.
{"title": "A matched pair for the selective deposition of Mo: Mo(MeCp)(CO)₂(NO), with BuSH as the inhibitor, on Mo(110) and on Si₃N₄", "precursor": "Mo(MeCp)(CO)₂(NO) [dicarbonyl(methylcyclopentadienyl)(nitrosyl)molybdenum]", "inhibitor": "BuSH [butanethiol]", "co-reactant": "H₂ [hydrogen]", "series": ["Selective deposition: each precursor, after BuSH [butanethiol], on two surfaces. The first is bare Mo(110), and the second is amorphous Si₃N₄ with 4.3 NH₂ and 4.3 NH per nm²", "Selective deposition: Mo(MeCp)(CO)₂(NO) [dicarbonyl(methylcyclopentadienyl)(nitrosyl)molybdenum], after each inhibitor, on two surfaces. The first is bare Mo(110), and the second is amorphous Si₃N₄ with 4.3 NH₂ and 4.3 NH per nm²"], "method": "Plane-wave PAW DFT, on periodic slabs. Learned potentials quenched any glass and proposed the poses and paths, and r²SCAN+rVV10 refined the lowest, so it gives the structures, bond lengths and charges. The other functionals' energies are single points on those structures, with hybrids only where the slab has a gap. A lower pose or path may exist, and only a few sorts of first reaction were searched. On a layer those were up to three sorts at what is left of the surface, and one attack on the inhibitor.", "known_errors": "Such calculations failed our test of whether they predict a measured selectivity. A kinetic rule, which we fixed beforehand, turned their energies into a call of growth on one surface, on the other, or with no selectivity. It was right for 22 of 50 published cases (44%), where always saying “no selectivity” is right for 25. Of the 25 selective cases it got 6 and had 3 backwards, and it called 9 of the other 25 selective. Where all the functionals agreed it was right for 19 of 38. On 24 further cases it got 11, as does that same guess. This tests the slabs, the energies and that rule together, and says nothing of any one energy's accuracy. The simpler comparisons of rates that are given here weren't tested themselves, and neither they nor the methods' agreement should be read as a forecast of whether or where a film grows. Each surface is one small, ideal patch, which is taken to stay as it is. A rate is that of the most reactive site that was found, however scarce, so a face with few such sites can seem as reactive as one with many. Steps, grain boundaries, dirt, later reactions, the precursor's decomposition in the gas and the growth of nuclei are left out, so a ratio of first steps' rates isn't a film's selectivity. This method's transition states missed our check against measurements: r²SCAN+rVV10 put 18 of 19, mostly of small molecules on silicon and metals, lower against the gas than experiments do, and was off by 0.38 eV on average (76% of their mean size, or 3.7 decades in a rate at 250 °C), and rev-vdW-DF2 by 0.30 eV (59%). A second check judged r²SCAN+rVV10's mean errors by pass marks that we fixed beforehand. Its measurements are mostly of small molecules, and its desorptions mostly of weakly bound ones, near 200 K. The 55 free-energy barriers to desorption from metals were 22% off, mostly too high, which passes, but is no better than guessing one value for all (rev-vdW-DF2 was 30% off, mostly too low, and misses). Without Au and Ag r²SCAN+rVV10's error is 32%, which would miss. The 31 on bare oxides and graphite were 18% off, which passes (rev-vdW-DF2 was 29% off, and misses). The 20 prefactors of desorption were 1.5 decades off, mostly too high, which only just passes, but is no better than guessing one value for all. The 16 free-energy barriers to a first reaction on metals were 26% off, mostly too low, which misses (rev-vdW-DF2 was 26% off, mostly too low, and misses). The 14 free-energy barriers to a layer's decomposition on metals were 51% off, mostly too high, which misses, and is no better than guessing one value for all (rev-vdW-DF2 was 50% off, and misses). The worst was four times too high, in a perfect layer that left its fragments no free site, and 3 more layers gave no value. The 10 chances that a precursor reacts at a collision were 4.2 decades off, too high in 8, which misses, and is no better than guessing one value for all (rev-vdW-DF2 was 4.0 decades off, too high in 8, and misses). About half of those references are our estimates from the dose that saturates a face, whereas the calculation is for its best site. The 12 chances that H₂ or CH₄ reacts at a collision with a metal were 1.6 decades off, too high in 12, which passes (rev-vdW-DF2 was 1.0 decades off, too high in 10, and passes). The 43 full layers' densities were 27% off, which misses. On metals the outcome was right for 42 of 43 molecules that react on heating, and 18 of 27 that leave whole, which misses. Another 5 of its slowest cases hadn't ended. No rate was checked for a precursor of Mo, Ru or Hf, on a native oxide, or for any precursor on a layer. The Si₃N₄ slab isn't in its lowest form. The values here count from the slab as it was prepared, unless they say otherwise.", "definitions": "Energies are electronic ones, in eV, with no zero-point term. A binding energy, a top and a reaction energy count from the surface and the molecule apart, and are negative where they lie lower. A reaction's top is its highest saddle, or what stands in for one, and its products may lie higher still. Its barrier is that top above the whole molecule's bound state, as it's given. No barrier was searched between that state and the gas or a path's start, so the desorption barrier is taken as the binding's size. A reaction's values are those of the site where its path was followed, and its product may lie lower at another. A table of the fastest reaction's rates takes each method's own fastest at each temperature. But on a layer each reaction's way in from the gas was followed too, and gives the top where it's the harder step. A layer's loss counts from the intact layer, with any co-reactant apart. It's that of one of the better-held molecules, so a weaker one may go sooner, and the last ones later. A method that has no value for it is given r²SCAN+rVV10's in the fates. Those and the uptakes are a freshly dosed layer's, before any co-reactant. A star marks what is bound to the surface, and ·H a molecule or ligand that has taken up a hydrogen.", "rates": {"about": "Rates are by transition-state theory, from each named method's energies on r²SCAN+rVV10's structures, with a value for each temperature. The spread is the range of the methods' logarithms. rev-vdW-DF2 and optB88-vdW are close kin, so their agreement shows little. Gases are ideal, with their translation, rigid rotation, symmetry number and spin. Calculated vibrations are r²SCAN+rVV10's harmonic ones, of the whole molecule and of the surface's light atoms that it engages. A small imaginary one counts as real, and any under 50 cm⁻¹ is raised to that. Estimated vibrations come from a rule of ours, which turns a gas's rigid motions into soft vibrations and is fitted to calculated ones, so their prefactors are only typical ones. On 919 calculated states, most of them outside that fit, it misses the free energy's thermal part by 12% on average (about 13-fold in a rate at 280 °C), and by far more with bulky ligands, so it's shifted to match a like calculated state where there is one. For a bulky precursor that is bonded or reacting on an insulator's layer, that shift instead comes from fits of ours to how tightly its structure is held, made on about 4,000 calculated states. With each face left out in turn, they miss those states' thermal part by 5% on average (about threefold in a rate at 250 °C). They're less sure in the most crowded states, and at a top that is no saddle. On a conductor's layer the same fits are used, and are less sure, since they were made on insulators. They're corrected there by half of their mean miss on the clean face, for that precursor or else for others. Every site is taken to cover 0.2 nm², to match the calculated one, to ignore its neighbours and to trap each molecule that strikes it while it's empty. Desorption follows from that by detailed balance. “At once” marks a constant over kT/h, about 10¹³ s⁻¹, where this theory fails and no spread is given. A reaction's rate is how fast an unreacted site is converted for good, if that were its only reaction. A product can fall back until its by-product leaves, or until a further step uses it up, which is assumed to take a second. Only the time that a site spends unreacted is counted, unless a reaction's note says otherwise, so a rate can exceed that step's. A layer's group that leaves as a molecule counts as lost only once it's in the gas. An H atom that splits off an arriving molecule on a metal is assumed not to return. The rate includes the wait for a molecule, so it can't exceed the collisions, and methods that all reach that limit may still differ on the barrier. Tunnelling, other conformers and a weakly bound molecule's free gliding are left out, so the spread isn't the whole error. These are single steps on an ideal face, and not rates of growth.", "celsius": [150, 250, 350], "pressures_Pa": {"precursor": 10, "inhibitor": 100, "co-reactant": 100}}, "surfaces": {"Mo(110)": {"is": "bare Mo(110)", "work_function_eV": {"r²SCAN+rVV10": 4.74}}, "Si₃N₄": {"is": "amorphous Si₃N₄ with 4.3 NH₂ and 4.3 NH per nm²", "note": "This is one patch of 1.2 nm² of one glass, whose sites differ from each other and from other patches'. Its top has tetrahedra that share an edge, which may be unusually reactive.", "slab's_band_edges_from_the_vacuum_eV": {"r²SCAN+rVV10": {"highest_filled": -4.53, "lowest_empty": -0.76}, "HSE06-D3(BJ)": {"highest_filled": -5.15, "lowest_empty": -0.75}}}}, "precursor_on_the_clean_surfaces": {"Mo(110)": {"doubts": ["Some of these results are doubtful; see the notes after them."], "whole_molecule": {"held_by": "3 bonds between its N and the face's Mo, 3 bonds between its Mo and the face's Mo, 6 bonds between its C and the face's Mo and 5 bonds between its O and the face's Mo", "shortest_distances_Å": {"its N to the face's Mo": 2.09, "its Mo to the face's Mo": 2.8, "its C to the face's Mo": 2.18}, "its_most_stretched_bond": "N–O, by 24%", "bader_charge_of_the_bound_molecule_e": -2.99, "binding_energy_eV": {"r²SCAN+rVV10": -6.82, "rev-vdW-DF2": -6.15, "optB88-vdW": -5.97, "spread": "0.85 eV (12%)"}, "vibrations": "calculated", "desorption": {"log10_prefactor_per_second_at_250_C": 21.5, "log10_rate_constant_per_second": {"r²SCAN+rVV10": [-60.1, -44.5, -33.9], "rev-vdW-DF2": [-52.1, -38.0, -28.5], "optB88-vdW": [-50.0, -36.3, -27.0], "spread": [10.1, 8.2, 6.9]}}}, "fastest_reaction_by_r²SCAN+rVV10_at_250_C": {"equation": "Mo(MeCp)(CO)₂(NO) → O* + C₈H₇MoNO₂*", "doubts": ["Some of these results are doubtful; see the notes after them."], "sort": "scission of its N–O bond", "lengths_at_its_top_Å": {"N–O, parting": 1.6}, "bader_charge_of_the_gas's_atoms_at_its_end_e": -3.93, "reaction_energy_eV": {"r²SCAN+rVV10": -10.72, "rev-vdW-DF2": -9.84, "optB88-vdW": -9.71, "spread": "1.01 eV (9%)"}, "vibrations": "calculated", "log10_prefactor_per_second_at_250_C": 13.2, "notes_on_the_results": {"doubts": ["Its reaction energy is that of a lower form of the product, to which no way was calculated."]}}, "other_reactions": [{"equation": "Mo(MeCp)(CO)₂(NO) → Mo(MeCp)(CO)₂* + NO*", "doubts": ["Some of these results are doubtful; see the notes after them."], "r²SCAN+rVV10": {"reaction_energy_eV": -6.86}, "notes_on_the_results": {"doubts": ["Its reaction energy is that of a lower form of the product, to which no way was calculated."]}}], "notes_on_the_results": {"doubts": ["The bound molecule has a bond far longer than in the gas (N–O, by 24%), so it's only loosely called whole."]}}, "Si₃N₄": {"doubts": ["Some of these results are doubtful; see the notes after them."], "whole_molecule": {"held_by": "no bond or hydrogen bond, going by distances", "shortest_distances_Å": {"its Mo to the face's H": 3.07}, "bader_charge_of_the_bound_molecule_e": -0.04, "binding_energy_eV": {"r²SCAN+rVV10": -0.87, "rev-vdW-DF2": -0.76, "optB88-vdW": -1.0, "HSE06-D3(BJ)": -1.0, "ωB97M-V": -0.97, "spread": "0.24 eV (28%)"}, "vibrations": "calculated", "desorption": {"log10_prefactor_per_second_at_250_C": 18.1, "log10_rate_constant_per_second": {"r²SCAN+rVV10": [9.0, 10.7, 11.9], "rev-vdW-DF2": [10.3, 11.8, 12.8], "optB88-vdW": [7.5, 9.5, 10.9], "HSE06-D3(BJ)": [7.4, 9.4, 10.8], "ωB97M-V": [7.8, 9.8, 11.1], "spread": [2.9, 2.4, 2.0]}}}, "fastest_reaction_by_r²SCAN+rVV10_at_250_C": {"equation": "Mo(MeCp)(CO)₂(NO) → Mo(MeCp)(CO)(NO)* + CO", "sort": "loss of its CO to the gas", "lengths_at_its_top_Å": {"Mo–C, parting": 2.54, "Mo–N, forming": 2.22}, "reaction_energy_with_the_by_product_in_the_gas_eV": {"r²SCAN+rVV10": 0.24, "rev-vdW-DF2": 0.35, "optB88-vdW": 0.14, "HSE06-D3(BJ)": -0.01, "ωB97M-V": -0.22, "spread": "0.57 eV (237%)"}, "desorption_barrier_of_the_by_product_eV": {"r²SCAN+rVV10": 0.2, "rev-vdW-DF2": 0.17, "optB88-vdW": 0.24, "HSE06-D3(BJ)": 0.2, "ωB97M-V": 0.2, "spread": "0.07 eV (35%)"}, "vibrations": "calculated", "log10_prefactor_per_second_at_250_C": 12.5}, "other_reactions": [{"equation": "N–H* + Mo(MeCp)(CO)₂(NO) → N–Mo(CO)₂(NO)* + MeCpH", "r²SCAN+rVV10": {"reaction_energy_with_the_by_product_in_the_gas_eV": 0.72, "the_same_with_the_product_settled_to_a_lower_form_which_the_rates_do_not_use_eV": 0.35}}], "notes_on_the_results": {"doubts": ["D3's coefficients for Mo switch near these structures, by a step of about 0.09 eV for each such atom, so HSE06-D3(BJ)'s values are less sure."]}}}, "inhibitor_on_the_clean_surfaces": {"Mo(110)": {"whole_molecule": {"held_by": "2 bonds between its S and the face's Mo", "shortest_distances_Å": {"its S to the face's Mo": 2.42}, "bader_charge_of_the_bound_molecule_e": -0.24, "binding_energy_eV": {"r²SCAN+rVV10": -2.05, "rev-vdW-DF2": -1.85, "optB88-vdW": -1.84, "spread": "0.21 eV (10%)"}, "vibrations": "calculated", "desorption": {"log10_prefactor_per_second_at_250_C": 18.1, "log10_rate_constant_per_second": {"r²SCAN+rVV10": [-5.5, -0.9, 2.1], "rev-vdW-DF2": [-3.1, 1.0, 3.7], "optB88-vdW": [-2.9, 1.1, 3.8], "spread": [2.6, 2.0, 1.7]}}}, "fastest_reaction_by_r²SCAN+rVV10_at_250_C": {"equation": "BuSH → SBu* + H*, by S–H scission", "sort": "scission of its S–H bond", "lengths_at_its_top_Å": {"S–H, parting": 1.41}, "bader_charge_of_the_gas's_atoms_at_its_end_e": -1.1, "vibrations": "calculated", "log10_prefactor_per_second_at_250_C": 12.3}, "other_reactions": [{"equation": "BuSH → C₄H₉S* + H*"}, {"equation": "BuSH → C₄H₉S* + H*, by C–H scission"}]}, "Si₃N₄": {"whole_molecule": {"held_by": "1 hydrogen bond between its H and the face's N and 1 hydrogen bond between its S and the face's H", "shortest_distances_Å": {"its H to the face's N": 2.03, "its S to the face's H": 2.5}, "bader_charge_of_the_bound_molecule_e": -0.04, "binding_energy_eV": {"r²SCAN+rVV10": -0.77, "rev-vdW-DF2": -0.71, "optB88-vdW": -0.87, "HSE06-D3(BJ)": -0.88, "ωB97M-V": -0.77, "spread": "0.17 eV (22%)"}, "vibrations": "calculated", "desorption": {"log10_prefactor_per_second_at_250_C": 17.4, "log10_rate_constant_per_second": {"r²SCAN+rVV10": [9.4, 10.9, 11.9], "rev-vdW-DF2": [10.1, 11.5, 12.4], "optB88-vdW": [8.2, 9.9, 11.1], "HSE06-D3(BJ)": [8.0, 9.8, 11.0], "ωB97M-V": [9.4, 10.9, 11.9], "spread": [2.1, 1.7, 1.4]}}}, "fastest_reaction_by_r²SCAN+rVV10_at_250_C": {"equation": "NH₂* + BuSH → SBu* + NH₃", "sort": "condensation of its S–H with the face's N–H group", "lengths_at_its_top_Å": {"S–H, parting": 2.42, "H–N, forming": 1.02, "Si–S, forming": 2.84}, "reaction_energy_with_the_by_product_in_the_gas_eV": {"r²SCAN+rVV10": -0.19, "rev-vdW-DF2": -0.22, "optB88-vdW": -0.29, "HSE06-D3(BJ)": -0.34, "ωB97M-V": -0.2, "spread": "0.15 eV (79%)"}, "the_same_with_the_product_settled_to_a_lower_form_which_the_rates_do_not_use_eV": {"r²SCAN+rVV10": -0.32, "rev-vdW-DF2": -0.33, "optB88-vdW": -0.42, "HSE06-D3(BJ)": -0.46, "ωB97M-V": -0.36, "spread": "0.14 eV (44%)"}, "desorption_barrier_of_the_by_product_eV": {"r²SCAN+rVV10": 0.54, "rev-vdW-DF2": 0.51, "optB88-vdW": 0.57, "HSE06-D3(BJ)": 0.56, "ωB97M-V": 0.55, "spread": "0.06 eV (11%)"}, "vibrations": "calculated", "log10_prefactor_per_second_at_250_C": 11.6}, "other_reactions": [{"equation": "BuSH → SBu* + H*, by S–H scission, opening one of the face's Si–N bonds", "notes_on_the_results": {"doubts": ["At 250 °C its product mostly falls back."]}}]}}, "inhibitor_layers": {"Mo(110)": {"form": "a layer of C₄H₉S from BuSH, held by S–Mo bonds (BuSH → C₄H₉S* + ½ H₂)", "molecules_in_the_cell": 9, "molecules_per_nm2": 5.9, "height_Å": 7.8, "bonds_to_the_face": {"S–Mo": {"for_each_molecule": 3.0, "mean_Å": 2.52}}, "share_of_the_face_hidden_from_above": 1.0, "widest_opening_from_above_Å": 0.0, "widest_opening_with_one_missing_Å": 0.5, "energy_of_adding_the_first_eV": {"r²SCAN+rVV10": -3.02, "rev-vdW-DF2": -2.81, "optB88-vdW": -2.8, "spread": "0.22 eV (7%)"}, "loss_by_heat": {"equation": "C₄H₉S* → C₄H₉* + S*", "doubts": ["Some of these results are doubtful; see the notes after them."], "reaction_energy_eV": {"r²SCAN+rVV10": -0.21, "rev-vdW-DF2": -0.24, "optB88-vdW": -0.14, "spread": "0.10 eV (48%)"}, "vibrations": "calculated and estimated", "notes_on_the_results": {"doubts": ["By r²SCAN+rVV10 at 250 °C its product mostly falls back, so its rate of crossing is an upper limit on its decomposing by this path.", "In C₄H₉S* → C₄H₉* + S* nothing was followed to the gas. Its products were reached by no joined path, and may still lie far above their lowest places. So the molecule may decompose nearly as fast as it crosses that top.", "Its reaction energy is that of a lower form of the product, to which no way was calculated.", "The layer is crowded, in that its weakest molecule gains 0.7 eV less than a lone one in r²SCAN+rVV10. Any one molecule's loss can relieve that, so a fast loss may only thin the layer."]}}, "loss_by_H₂": {"equation": "C₄H₉S* + H₂ → BuSH + H*", "doubts": ["Some of these results are doubtful; see the notes after them."], "reaction_energy_with_the_by_product_in_the_gas_eV": {"r²SCAN+rVV10": 1.88, "rev-vdW-DF2": 1.78, "optB88-vdW": 2.0, "spread": "0.22 eV (12%)"}, "vibrations": "calculated", "log10_rate_per_molecule_per_second": {"r²SCAN+rVV10": [-17.1, -10.2, -5.9], "rev-vdW-DF2": [-13.7, -7.8, -4.8], "optB88-vdW": [-15.5, -9.7, -6.6], "spread": [3.4, 2.4, 1.8]}, "notes_on_the_results": {"doubts": ["Its path passes through a minimum at -1.18 eV in r²SCAN+rVV10, and its rate includes the wait there, with another state's vibrations standing in for that minimum's.", "Its saddle is that of one stage of the reaction, and wasn't joined to the reactants and the product, so a higher one may lie on the way.", "The saddle relaxes back to a split H₂, whose energy is known only in r²SCAN+rVV10. The other methods' rates shift that by their median difference in 35 like losses on this face.", "This is of H₂'s binding. No bound state of the whole molecule was found.", "The layer is crowded, in that its weakest molecule gains 0.7 eV less than a lone one in r²SCAN+rVV10. Any one molecule's loss can relieve that, so a fast loss may only thin the layer."]}}}, "Si₃N₄": {"height_Å": 4.0, "bonds_to_the_face": {"S–Si": {"for_each_molecule": 1.0, "mean_Å": 2.16}}, "share_of_the_face_hidden_from_above": 0.75, "widest_opening_with_one_missing_Å": 5.9, "face's_protons_left_in_the_cell": {"N–H": 9}, "energy_of_adding_the_first_eV": {"r²SCAN+rVV10": -0.42, "rev-vdW-DF2": -0.42, "optB88-vdW": -0.54, "HSE06-D3(BJ)": -0.61, "ωB97M-V": -0.45, "spread": "0.19 eV (45%)"}, "notes_on_the_results": {"doubts": ["By r²SCAN+rVV10 this form wouldn't be taken up in 100 s at 100 Pa and then stay for a second, between 100 and 300 °C, so the layer may not form."]}}}, "precursor_on_a_full_layer": {"Mo(110)": {"note": "These take the layer as given, though r²SCAN+rVV10 doesn't show it to stay at 150 or 250 or 350 °C.", "cell": "1.54 nm², with 214 atoms in the slab and its layer, 2×2 k-points and a cutoff of 540 eV", "not_searched": ["The clean face's reaction Mo(MeCp)(CO)₂(NO) → Mo(MeCp)(CO)₂* + NO* wasn't searched here."], "whole_molecule": {"held_by": "no bond or hydrogen bond, going by distances", "shortest_distances_Å": {"its H to an inhibitor's H": 2.31}, "height_of_its_Mo_above_the_undisturbed_layer's_highest_heavy_atom_Å": 3.6, "bader_charge_of_the_bound_molecule_e": -0.08, "binding_energy_eV": {"r²SCAN+rVV10": -0.45, "rev-vdW-DF2": -0.39, "optB88-vdW": -0.59, "spread": "0.20 eV (44%)"}, "vibrations": "estimated", "desorption": {"log10_rate_constant_per_second": {"r²SCAN+rVV10": ["at once", "at once", "at once"], "rev-vdW-DF2": ["at once", "at once", "at once"], "optB88-vdW": [12.2, "at once", "at once"]}}}}, "Si₃N₄": "It wasn't calculated, since this layer isn't shown to stay at any of these temperatures, by any of the methods."}, "precursor_on_a_layer_with_one_molecule_missing": {"Mo(110)": {"note": "These take the layer as given, though r²SCAN+rVV10 doesn't show it to stay at 150 or 250 or 350 °C.", "cell": "1.54 nm², with 200 atoms in the slab and its layer, 2×2 k-points and a cutoff of 540 eV", "not_searched": ["The clean face's reaction Mo(MeCp)(CO)₂(NO) → Mo(MeCp)(CO)₂* + NO* wasn't searched here."], "whole_molecule": {"held_by": "no bond or hydrogen bond, going by distances", "shortest_distances_Å": {"its O to an inhibitor's H": 2.44}, "height_of_its_Mo_above_the_undisturbed_layer's_highest_heavy_atom_Å": 1.8, "bader_charge_of_the_bound_molecule_e": -0.19, "binding_energy_eV": {"r²SCAN+rVV10": -0.61, "rev-vdW-DF2": -0.36, "optB88-vdW": -0.58, "spread": "0.25 eV (41%)"}, "vibrations": "estimated", "desorption": {"log10_rate_constant_per_second": {"r²SCAN+rVV10": [11.9, "at once", "at once"], "rev-vdW-DF2": ["at once", "at once", "at once"], "optB88-vdW": [12.3, "at once", "at once"]}}}, "other_reactions": [{"doubts": ["Some of these results are doubtful; see the notes after them."], "r²SCAN+rVV10": {"reaction_energy_with_the_by_product_in_the_gas_eV": 0.7}, "notes_on_the_results": {"doubts": ["Its top is a constrained structure, and no saddle.", "Its top is a structure with its bonds held at the far end of the learned potential's path, which was still rising there.", "Other bonds changed too, or an inhibitor was pushed up, and the energies include that."]}}, {"doubts": ["Some of these results are doubtful; see the notes after them."], "r²SCAN+rVV10": {"reaction_energy_eV": -2.01}, "notes_on_the_results": {"doubts": ["Its top is a constrained structure, and no saddle.", "Its top is a structure with the whole precursor held where its way in between the inhibitors was hardest in the learned potential. That top, and so the barrier, are those of getting in between the inhibitors, and not of the change in bonds.", "The search moved inhibitors by up to 2.5 Å across the face, and the energies include that. No barrier to those moves was calculated, so the layer may block more than this shows.", "Other bonds changed too, or an inhibitor was pushed up, and the energies include that."]}}], "notes_on_the_results": {"doubts": ["The whole precursor binds more strongly once it has entered between the inhibitors, which is listed as a reaction."]}}, "Si₃N₄": "It wasn't calculated, since this layer isn't shown to stay at any of these temperatures, by any of the methods."}, "comparison": {"about": "These are calculated steps on ideal slabs, and no forecast of whether or where a film grows, even where the methods agree. A rule that we built on such steps called 22 of 50 published cases of selective deposition rightly (44%), where always saying “no selectivity” gets 25. What follows comes from the same states as the rates above. The precursor's uptake is how often an empty site gains it for at least a second. Where the bound molecule stays that long, every collision is assumed to count, less any that a calculated saddle before that state turns back. Otherwise it's the collisions times the chance of its likeliest reaction that leaves its central atom there. It has a range where a product can fall back or carry that atom off, or where the whole molecule, if it ignored its neighbours, would fill most sites but leaves within a second, as the further step that uses that state up takes a second or no time. Where r²SCAN+rVV10 has a by-product leave within that second, its calculated exit is the further step, and gives no range. By our own criterion the inhibitor stays where a lone molecule takes the layer's form within 100 s at 100 Pa, and then can't return to the gas within a second. A form that loses an H to a metal, or an acidic one to a bare metallic nitride's N or a metal's adsorbed O (whose hop to the metal is assumed), stays instead unless it's over 0.2 eV uphill in free energy, with that H adsorbed or gone as H₂ at 0.1 Pa, and always where we lack the H's energy. The layer is then taken to be complete, unless heat removes one of its molecules, or takes one over the top of a scission on a metal (other than a β hydrogen's), within a second, which may only thin it, and the precursor then has no rate. Nor has it where a form that wouldn't last crosses such a top, or loses one of two fragments other than H, sooner than it returns to the gas. Otherwise, where no form stays the surface is taken to be clean, though a few molecules may still break there, and where only another form does, whose layer wasn't calculated, the precursor has no rate. A layer is full by our own cut-off on what a further molecule gains, and a missing molecule's site is as it was before the inhibitor came. Further bonds, cross-links and reactions of a molecule's leftover ligands are left out, and only a few sorts of loss were searched. A form that has given off a by-product is assumed not to return, though on a hydroxylated oxide it might, by taking a neighbouring OH's proton.", "the_inhibitor's_fate": {"Mo(110)": {"r²SCAN+rVV10": ["thins or decomposes", "thins or decomposes", "thins or decomposes"], "rev-vdW-DF2": ["thins or decomposes", "thins or decomposes", "thins or decomposes"], "optB88-vdW": ["thins or decomposes", "thins or decomposes", "thins or decomposes"]}, "Si₃N₄": {"r²SCAN+rVV10": ["reacts too slowly to stay", "reacts too slowly to stay", "reacts too slowly to stay"], "rev-vdW-DF2": ["reacts too slowly to stay", "reacts too slowly to stay", "reacts too slowly to stay"], "optB88-vdW": ["reacts too slowly to stay", "reacts too slowly to stay", "reacts too slowly to stay"], "HSE06-D3(BJ)": ["reacts too slowly to stay", "reacts too slowly to stay", "reacts too slowly to stay"], "ωB97M-V": ["reacts too slowly to stay", "reacts too slowly to stay", "reacts too slowly to stay"]}}, "log10_of_the_precursor's_uptake_on_Mo(110)_over_that_on_Si₃N₄": {"without the inhibitor": {"r²SCAN+rVV10": [11.4, 10.3, 9.5], "rev-vdW-DF2": [12.9, 11.5, 10.5], "optB88-vdW": [9.8, 9.0, 8.4], "spread": [3.1, 2.5, 2.1]}}, "at_250_C": {"without the inhibitor": "By r²SCAN+rVV10, on Mo(110) the precursor binds by 6.8 eV and stays, and is assumed to be taken up at every collision, which is an upper limit, as any barrier on its way in is left out. On Mo(110) its bound state already has a bond far longer than in the gas, and so is partly reacted. On Si₃N₄ the precursor is taken up by reacting (Mo(MeCp)(CO)₂(NO) → Mo(MeCp)(CO)(NO)* + CO), at about 10^-6 s⁻¹. Its calculated uptake is at least tenfold faster on Mo(110) by all 3 methods."}}, "run_times": {"about": "Measured hours of all the calculations that this pair draws on, most of which other records share. A card is a GPU.", "programs": ["dft", "dft", "PET-MAD-S 1.6.0", "simple-dftd3 1.7"], "r²SCAN+rVV10": {"core_hours": 2082.66, "card_hours": 0.13}, "rev-vdW-DF2": {"core_hours": 279.48}, "optB88-vdW": {"core_hours": 290.19}, "HSE06-D3(BJ)": {"core_hours": 8.11, "card_hours": 0.09}, "ωB97M-V": {"core_hours": 52.18, "card_hours": 0.17}, "searches, and other runs": {"core_hours": 826.11, "card_hours": 0.26}}}